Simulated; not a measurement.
{"material": "an amorphous solid of 98.0% SnO₂, 2.0% Sb₂O₅ by moles", "nominal_atomic_percent": {"O": 66.89, "Sb": 1.32, "Sn": 31.79}, "how_its_cells_were_made": "The learned potential PET-MAD-S 1.6 cooled 6 melts of about 100 atoms (starting temperature 3300 to 3600 K) at 72 to 80 K/ps, with its pressure corrected to DFT's, to 45% of their starting temperature, and then to 300 K in a few ps. VASP, in r²SCAN+rVV10 without spin, then relaxed each glass's atoms and volume at 0 K. Springs kept the hot anions from pairing. So fast a quench leaves more disorder than a real glass has, and the composition may really crystallise or unmix.", "cell": "Number 5 of 6. One cell's values scatter about the glass's.", "atoms_in_the_cell": {"O": 66, "Sn": 33}, "structure": {"method": "A learned potential's quench, last relaxed in r²SCAN+rVV10 by our DFT code.", "cubic_cell_side_angstrom": 10.866, "positions_angstrom": {"O": [[0.93, 3.5, 1.14], [10.71, 8.01, 6.67], [5.83, 8.62, 4.6], [8.19, 6.52, 5.7], [6.85, 4.08, 6.57], [10.08, 4.09, 6.36], [9.11, 10.63, 9.88], [0.77, 5.98, 4.78], [3.15, 9.26, 5.01], [5.14, 2.45, 8.83], [0.23, 0.69, 2.14], [10.56, 5.2, 9.96], [4.25, 2.2, 6.3], [5.55, 1.53, 1.88], [3.5, 1.47, 10.77], [3.0, 7.57, 7.44], [7.3, 0.93, 8.29], [2.04, 3.59, 5.95], [2.05, 1.36, 4.8], [9.53, 9.34, 1.4], [6.89, 1.55, 5.52], [8.82, 3.02, 9.47], [0.82, 9.3, 3.94], [8.98, 5.65, 8.05], [7.44, 0.11, 3.51], [8.22, 3.0, 3.29], [2.78, 4.74, 3.73], [6.52, 10.76, 10.72], [6.42, 5.95, 3.73], [6.48, 3.23, 0.1], [9.28, 8.48, 4.25], [3.72, 9.09, 10.38], [10.35, 6.28, 2.44], [4.91, 10.12, 6.81], [4.69, 0.41, 4.33], [1.39, 3.51, 9.0], [8.04, 5.98, 0.46], [3.6, 4.89, 7.62], [5.41, 9.7, 1.91], [2.3, 6.66, 9.73], [1.33, 9.56, 9.18], [10.82, 2.02, 7.47], [10.5, 7.95, 9.77], [7.44, 8.13, 2.13], [3.94, 6.43, 5.22], [0.1, 3.24, 3.66], [7.85, 7.97, 8.83], [7.72, 9.48, 6.35], [6.09, 5.33, 9.0], [2.94, 10.63, 1.8], [9.97, 10.39, 7.39], [2.08, 5.88, 1.35], [0.73, 0.8, 10.39], [2.67, 1.12, 8.01], [3.74, 7.61, 2.59], [4.77, 6.72, 10.71], [3.09, 2.56, 2.34], [5.58, 7.19, 7.39], [3.54, 4.08, 10.29], [8.42, 1.06, 1.28], [1.43, 10.34, 6.56], [5.15, 3.56, 4.02], [10.05, 0.92, 4.81], [1.16, 8.57, 1.11], [5.03, 4.8, 1.63], [0.87, 5.87, 7.5]], "Sn": [[4.53, 5.76, 3.34], [6.5, 2.11, 3.54], [2.34, 5.56, 6.08], [9.61, 1.69, 2.91], [1.11, 7.78, 8.31], [3.37, 2.82, 4.39], [4.44, 8.21, 6.12], [7.1, 5.85, 7.31], [1.77, 1.49, 1.23], [3.3, 2.99, 8.41], [3.93, 9.64, 3.23], [10.66, 8.22, 2.68], [10.27, 3.8, 8.42], [0.8, 0.41, 8.29], [0.9, 4.93, 2.82], [9.07, 6.66, 9.84], [7.51, 7.54, 3.99], [4.56, 2.95, 0.89], [3.25, 0.3, 6.13], [8.22, 9.88, 8.23], [10.81, 9.8, 10.8], [6.29, 5.28, 0.13], [2.97, 7.64, 0.68], [7.75, 1.57, 10.26], [4.25, 6.39, 8.81], [1.59, 4.79, 10.57], [10.12, 6.14, 6.13], [4.53, 10.64, 0.38], [6.43, 10.48, 5.29], [7.48, 10.06, 1.66], [10.57, 9.78, 5.51], [0.32, 2.49, 5.54], [6.2, 2.36, 7.2]]}}, "density": {"method": "The volume that VASP's r²SCAN+rVV10 gave after the learned potential's quench.", "known_error": "It was 4% from the measured density (root mean square) in 45 oxide glasses and dense films.", "g_per_cm3": 6.44}, "thermal_conductivity": {"method": "Calculated by the harmonic theory of Allen and Feldman, in r²SCAN+rVV10 without spin, by our plane-wave PAW DFT code. That relaxed the cell's atoms again at its volume, to 0.003 eV/Å, and found its force constants by perturbation theory, at 500 eV and Γ. They were interpolated to 4×4×4 wavevectors, with the long-ranged forces of the Born charges. A mode's diffusivity sums its couplings to the others by the heat flux, and we gave that sum's delta function a Gaussian's standard deviation of 1.1 meV, which is four spacings of the lower half of the modes. The modes have Bose–Einstein statistics, and the structure is frozen at every temperature. Anharmonicity, the long free paths of sound waves, any electrons' heat and a film's interfaces are left out.", "known_error": "It usually reads low, and it failed its check on films. For about 55 bulk oxide glasses at room temperature, it gave a median 0.8 of the measured value, and 0.65 to 1.1 for eight in ten. About a quarter of those were measured as diffusivities, which we multiplied by our own heat capacities. For 19 oxide and nitride films the median was 0.8 too, but that range was 0.5 to 1.6, and it predicted the changes between one laboratory's films no better than assuming none. In–Zn and In–Ga–Zn oxides read 0.45 to 0.75, and no oxide of Hf or Zr could be checked. Other temperatures are nearly unchecked, and the cold values can be much lower still, as Si₃N₄'s was at 100 K.", "cautions": ["Some of these results are doubtful; see the notes after them."], "at_300_k_w_per_m_k": 0.763, "along_x_y_and_z_at_300_k_w_per_m_k": [0.764, 0.754, 0.77], "by_temperature_w_per_m_k": {"100 K": 0.415, "150 K": 0.551, "200 K": 0.647, "250 K": 0.715, "300 K": 0.763, "400 K": 0.823, "500 K": 0.855, "600 K": 0.875}, "notes_on_the_results": {"cautions": ["In this cell, some interpolated modes away from Γ are imaginary, and are left out."]}}, "dielectric_response": {"method": "Perturbation theory in r²SCAN+rVV10 by our DFT code, on a shifted 2×2×2 mesh, with the ions' part from the harmonic modes at Γ. One soft mode can dominate that part in a cell.", "known_error": "These weren't themselves checked against measurements. In 356 oxide cells both constants were a median 2% above those of a method in VASP, whose static constant erred by about 25% against measured oxides. That one was 1.6 to 1.8 times too high for five of nine films with much La or Zr, and only 0.4 to 0.6 of the four highest measured constants, those of Nb₂O₅, SrTa₂O₆, LaLuO₃ and a bismuth borate.", "electronic_dielectric_constant": 4.3, "static_dielectric_constant": 17.9, "mean_born_charges_e": {"O": -2.05, "Sn": 4.1}}, "run_times": ["r²SCAN+rVV10 relaxation, perturbation theory with a field and Allen–Feldman sums in our DFT code (99 atoms): 503 s on 16 vCPUs (AMD EPYC)."]}